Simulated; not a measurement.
{"formula": "MgFeCrO4", "space_group": "Imma", "property": "band gap and magnetic moments under pressure", "method": {"name": "r²SCAN+U (U = 2.5 eV on Fe and 1 eV on Cr), from cells of slightly less and more volume with the shape and atoms relaxed, at 0 K", "program": "dft", "known_error": "In our tests of r²SCAN on nine mostly stiff crystals without moments, the gap's dE/d ln V was on average 1.0 eV from the measured one and its dE/dP 7 meV per GPa, though a soft crystal's error per GPa can be many times that, and those tests say nothing of a magnet's slopes."}, "notes": ["The remaining notes are on the crystal's structure and ground state.", "In our tests on oxides, the gap in r²SCAN with a U missed measured ones by 0.5 eV on average, and was about as often too wide as too narrow.", "r²SCAN+U can choose the wrong magnetic order, or give one to a crystal that really has none."], "structure": {"cell": {"a": 5.944, "b": 5.956, "c": 8.386}, "sites": [["Mg", "4e", 0, 0.25, 0.6267], ["Fe", "4c", 0.25, 0.25, 0.25], ["Cr", "4a", 0, 0, 0], ["O", "8h", 0, 0.0192, 0.2378], ["O", "8i", 0.2257, 0.25, 0.0076]], "relaxed_in": "r²SCAN+U (U = 2.5 eV on Fe and 1 eV on Cr)", "starting_structure": "a calculated one from the Materials Project"}, "values": {"gap_slope_with_pressure_meV_per_GPa": -10.8, "gap_slope_with_log_volume_eV": 1.95, "least_direct_gap_slope_with_log_volume_eV": 1.95, "log_moment_slope_with_log_volume": 0.15, "hydrostatic_bulk_modulus_GPa": 180}, "ground_state": {"method": "r²SCAN+U", "program": "dft", "energy_above_hull_meV_per_atom": 21, "band_gap_eV": 1.64, "magnetic_order": "ferrimagnetic"}, "notes_on_the_results": {"notes": ["With 2% less and more volume (steps of 0.02 in ln V), and the shape and atoms relaxed, in the same magnetic order, the pressure changes by +3.75 and −3.45 GPa, which is a bulk modulus of 180 GPa. Each 1% of volume changes a by 0.33%, b by 0.31% and c by 0.36%.", "The r²SCAN+U gap changes by −40 meV when squeezed and by +38 meV when stretched, so dE/d ln V is 1.95 eV and dE/dP is −10.8 meV per GPa.", "The gap stays direct, so the least direct gap has nearly the same slope.", "The integral of the spin density's size, which is 1.13 μB per atom, changes by −0.30% when squeezed and by +0.30% when stretched, so d ln m/d ln V is 0.15. The net moment doesn't change."]}, "run_times": {"this_property": ["r²SCAN+U relaxation in a fixed cell, 8 runs (14 atoms, 300 k-points, spin-polarised): from 13 s (2 steps) to 30 s (4 steps) on 16 vCPUs, summing to 2.7 min.", "r²SCAN+U single point with band energies, 3 runs (14 atoms, 300 k-points, bands at 55 k-points, spin-polarised): 13 to 14 s each on 16 vCPUs (AMD EPYC), summing to 41 s.", "Together these used 54 vCPU-minutes."]}}